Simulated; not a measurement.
{"formula": "SiO2", "space_group": "P6_3/mmc", "property": "band gap", "method": {"name": "HSE06, without phonons or spin–orbit coupling, but for the values that name the coupling", "program": "dft"}, "caution": "The crystal's structure or ground state is in some doubt; see the notes after the results.", "values": {"band_gap_eV": 7.16, "gap_type": "direct", "valence_top_at": "Γ", "conduction_bottom_at": "Γ", "least_direct_gap_eV": 7.16, "band_gap_with_spin_orbit_eV": 7.15}, "measured": ["Measured on SiO2 (phase not stated): band gap 9.0 eV (indirect).", "Measured on SiO2 (phase not stated): band gap 9.2 eV.", "Measured on SiO2 (P42/mnm): optical gap 8.75 eV (single crystal, 290 K, optical absorption threshold)."], "structure": {"cell": {"a": 5.235, "c": 8.539}, "sites": [["Si", "4f", "1/3", "2/3", 0.0624], ["O", "2c", "1/3", "2/3", 0.25], ["O", "6g", 0.5, 0, 0]], "relaxed_in": "r²SCAN", "starting_structure": "a calculated one from the Materials Project"}, "ground_state": {"method": "r²SCAN", "program": "dft", "energy_above_hull_meV_per_atom": 24, "band_gap_eV": 6.06, "magnetic_order": "none"}, "notes_on_the_results": {"notes": ["The gap with spin–orbit coupling is HSE06's, less the 0.01 eV that the coupling takes from the gap in r²SCAN on this structure.", "The remaining notes are on the crystal's structure and ground state.", "The crystal lies 24 meV per atom above another structure of this formula, a measured one (COD 9005017) in space group P3_221."], "on_the_method": {"known_error": "In our tests on 19 crystals other than halides to which it gave over 6 eV, HSE06 missed the measured gap, mostly an edge of absorption, by 0.65 eV on average, and was usually too narrow."}}, "run_times": {"this_property": ["HSE06 single point (12 atoms, 48 k-points): 19 s on 16 vCPUs (AMD EPYC).", "r²SCAN+SOC single point with band energies (12 atoms, 75 k-points, with a search for the band edges): 37 s on 16 vCPUs (AMD EPYC).", "Together these used 15 vCPU-minutes.", "Of these, the runs added for a study of the band edges with spin–orbit coupling used 9.9 vCPU-minutes."]}}